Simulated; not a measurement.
{"material": "Al₀.₆₈₇₅Ga₀.₃₁₂₅P₀.₈₁₂₅Sb₀.₁₈₇₅/Ge on Ge(110)", "family": "junctions between semiconductors of different families", "design": {"substrate": "Ge", "face": "110", "first": "Al0.6875Ga0.3125P0.8125Sb0.1875", "second": "Ge"}, "junction": "Al₀.₆₈₇₅Ga₀.₃₁₂₅P₀.₈₁₂₅Sb₀.₁₈₇₅/Ge on Ge(110)", "substrate": "Ge", "face": "110", "method": "VASP. Each layer is strained to the substrate's lattice and relaxed in r²SCAN+rVV10. Its band edges are HSE06's, plus the shift that spin–orbit coupling gives the valence edge in r²SCAN. A superlattice of the two, relaxed in r²SCAN, lines them up. An alloy's conduction edge is the centre of its lowest unfolded valley. Its valence edge comes from the centre of its cell's three top levels, split again by the standard three-band formula, with its parents' calculated splitting under this strain and the cell's own strength of spin–orbit coupling.", "check_against_measurements": {"summary": "Against 14 measured junctions between families, the barrier for holes missed by 0.38 eV on average and by up to 0.75. Ten have germanium or its tin alloy as one side, six of them from one laboratory, and all ten steps came out too large in size. Only two join a III–V to a II–VI, and both came out about 0.2 eV too small. The other two, with silicon and copper chloride, came out 0.6 eV too small, and silicon-rich layers were left out of these rules after that was seen. Ten were measured on (001), where the offset depends on the interface's make-up, and all were calculated on (110). Barriers for electrons missed by 0.34 on average, their changes were no better than predicting none, and the gaps weren't scored.", "properties": {"barrier for holes": {"bar": "missed, with values 0.38 eV off on average against a bar of 0.34, though its error in a change is 0.17 where predicting no change has 0.49", "least_change_taken_as_resolved": "0.65 eV"}}, "failed": {"barrier for electrons": "an error in a change of 0.34 eV, against a bar of 0.17 and 0.33 for predicting no change"}}, "limits": "The atoms are at rest and the interfaces abrupt. Each layer is taken as coherent and uniform, whether or not it could be grown so. This method's gaps are mostly too small, by up to about 0.3 eV in cubic III–V compounds, 0.5 in cubic II–VI ones and 0.9 in ZnO, so it can close a narrow gap that is really open. Real interfaces between families mix and dope each other, which is left out. Against the centre of the top levels in cells of 256 atoms, in r²SCAN without spin–orbit coupling, an alloy's valence edge was mostly within 0.04 eV, but up to 0.12 too low in alloys of very unlike anions, whose highest, partly localised level lay up to 0.18 above it. The small cell also mixes the valleys, so the conduction edge can lie 0.3 eV above the cell's lowest level, and is then uncertain by about 0.1.", "definition": "A barrier is the step in energy that a carrier meets in passing from the first layer into the second, as the mean of the superlattice's two interfaces. For electrons it is the second layer's conduction edge less the first's, and for holes the first layer's valence edge less the second's.", "barriers_eV": {"HSE06": {"electrons": 0.05, "holes": -0.97}, "HSE06 with spin–orbit coupling": {"electrons": 0.05, "holes": -1.002}}, "alignment_as_calculated": "of type II, with electrons in the first layer and holes in the second, whose edges lie 0.67 eV apart, though its smaller barrier is near enough to zero for the method's error to change the type", "first_layer": {"material": "Al0.6875Ga0.3125P0.8125Sb0.1875", "cell": "one special quasirandom structure of 32 atoms", "unstrained_a_by_Vegards_law_A": 5.584, "mean_strain_in_plane_percent": 1.18, "strain_along_growth_axis_percent": -0.7, "mean_tensile_stress_in_plane_GPa": 2.2, "mean_bond_lengths_A": {"Al–P": 2.396, "Al–Sb": 2.603, "Ga–P": 2.401, "Ga–Sb": 2.576}, "band_gap_eV": {"HSE06": 1.732, "HSE06 with spin–orbit coupling": 1.668}, "HSE06_valleys_above_conduction_edge_eV": {"X": [0.0, 0.07, 0.06], "Δ": [0.12, 0.15, 0.15], "L": [0.63, 0.61, 0.82, 0.82], "Γ": [0.9]}, "splitting_of_top_two_valence_bands_from_its_parents_under_this_strain_eV": 0.101, "small_cells_own_highest_level_above_the_valence_edge_eV": 0.087, "structure_before_relaxing": {"cell_A": [[7.99, 0.0, 0.0], [0.0, 11.3, 0.0], [0.0, 0.0, 7.841]], "symbols": ["Al", "P", "Al", "P", "Al", "Sb", "Al", "P", "Ga", "P", "Ga", "P", "Al", "Sb", "Al", "P", "Ga", "P", "Al", "P", "Al", "P", "Al", "P", "Al", "P", "Ga", "P", "Al", "P", "Ga", "Sb"], "positions_A": [[0.0, 0.0, 0.98], [0.0, 1.412, 2.941], [1.998, 2.825, 2.941], [1.998, 4.238, 0.98], [0.0, 0.0, 4.901], [0.0, 1.412, 6.861], [1.998, 2.825, 6.861], [1.998, 4.238, 4.901], [0.0, 5.65, 0.98], [0.0, 7.062, 2.941], [1.998, 8.475, 2.941], [1.998, 9.888, 0.98], [0.0, 5.65, 4.901], [0.0, 7.062, 6.861], [1.998, 8.475, 6.861], [1.998, 9.888, 4.901], [3.995, 0.0, 0.98], [3.995, 1.412, 2.941], [5.993, 2.825, 2.941], [5.993, 4.238, 0.98], [3.995, 0.0, 4.901], [3.995, 1.412, 6.861], [5.993, 2.825, 6.861], [5.993, 4.238, 4.901], [3.995, 5.65, 0.98], [3.995, 7.062, 2.941], [5.993, 8.475, 2.941], [5.993, 9.888, 0.98], [3.995, 5.65, 4.901], [3.995, 7.062, 6.861], [5.993, 8.475, 6.861], [5.993, 9.888, 4.901]]}, "structure_after_relaxing": {"cell_A": [[7.99, 0.0, 0.0], [0.0, 11.3, 0.0], [0.0, 0.0, 7.842]], "symbols": ["Al", "P", "Al", "P", "Al", "Sb", "Al", "P", "Ga", "P", "Ga", "P", "Al", "Sb", "Al", "P", "Ga", "P", "Al", "P", "Al", "P", "Al", "P", "Al", "P", "Ga", "P", "Al", "P", "Ga", "Sb"], "positions_A": [[-0.003, -0.129, 1.113], [0.021, 1.458, 2.9], [2.021, 2.824, 2.913], [2.042, 4.251, 1.025], [0.165, -0.006, 4.748], [0.012, 1.447, 6.883], [2.124, 2.96, 6.884], [2.04, 4.246, 4.855], [0.017, 5.514, 1.089], [0.02, 7.019, 2.917], [2.037, 8.427, 2.925], [2.041, 9.894, 1.026], [-0.007, 5.525, 4.765], [0.015, 7.052, 6.872], [2.136, 8.587, 6.867], [2.066, 9.888, 4.849], [3.99, 0.021, 1.029], [3.974, 1.467, 2.923], [5.966, 2.798, 2.935], [5.947, 4.245, 1.023], [3.87, 0.146, 4.883], [3.97, 1.457, 6.895], [5.855, 2.932, 6.861], [5.94, 4.244, 4.852], [3.975, 5.647, 1.005], [3.976, 7.024, 2.919], [5.97, 8.316, 2.835], [5.943, 9.877, 1.047], [3.991, 5.673, 4.874], [3.958, 7.034, 6.884], [5.848, 8.463, 7.006], [5.964, 9.898, 4.869]]}}, "second_layer": {"material": "Ge", "cell": "four atoms", "unstrained_a_by_Vegards_law_A": 5.65, "mean_strain_in_plane_percent": 0.0, "strain_along_growth_axis_percent": -0.0, "mean_tensile_stress_in_plane_GPa": -0.1, "mean_bond_lengths_A": {"Ge–Ge": 2.447}, "band_gap_eV": {"HSE06": 0.812, "HSE06 with spin–orbit coupling": 0.716}, "HSE06_valleys_above_conduction_edge_eV": {"L": [-0.0, -0.0, 0.0, 0.0], "Γ": [0.09], "Δ": [0.24, 0.24, 0.24], "X": [0.44, 0.44, 0.44]}, "r2SCAN_splitting_of_top_two_valence_bands_eV": 0.0, "structure_before_relaxing": {"cell_A": [[3.995, 0.0, 0.0], [0.0, 5.65, 0.0], [0.0, 0.0, 3.995]], "symbols": ["Ge", "Ge", "Ge", "Ge"], "positions_A": [[0.0, 0.0, 0.999], [0.0, 1.412, 2.996], [1.998, 2.825, 2.996], [1.998, 4.238, 0.999]]}, "structure_after_relaxing": {"cell_A": [[3.995, 0.0, 0.0], [0.0, 5.65, 0.0], [0.0, 0.0, 3.995]], "symbols": ["Ge", "Ge", "Ge", "Ge"], "positions_A": [[0.0, 0.0, 0.999], [0.0, 1.412, 2.996], [1.998, 2.825, 2.996], [1.998, 4.238, 0.999]]}}, "superlattice_before_relaxing": {"cell_A": [[7.99, 0.0, 0.0], [0.0, 11.3, 0.0], [0.0, 0.0, 31.665]], "symbols": ["Al", "P", "Al", "P", "Al", "Sb", "Al", "P", "Ga", "P", "Ga", "P", "Al", "Sb", "Al", "P", "Ga", "P", "Al", "P", "Al", "P", "Al", "P", "Al", "P", "Ga", "P", "Al", "P", "Ga", "Sb", "Al", "P", "Al", "P", "Al", "Sb", "Al", "P", "Ga", "P", "Ga", "P", "Al", "Sb", "Al", "P", "Ga", "P", "Al", "P", "Al", "P", "Al", "P", "Al", "P", "Ga", "P", "Al", "P", "Ga", "Sb", "Ge", "Ge", "Ge", "Ge", "Ge", "Ge", "Ge", "Ge", "Ge", "Ge", "Ge", "Ge", "Ge", "Ge", "Ge", "Ge", "Ge", "Ge", "Ge", "Ge", "Ge", "Ge", "Ge", "Ge", "Ge", "Ge", "Ge", "Ge", "Ge", "Ge", "Ge", "Ge", "Ge", "Ge", "Ge", "Ge", "Ge", "Ge", "Ge", "Ge", "Ge", "Ge", "Ge", "Ge", "Ge", "Ge", "Ge", "Ge", "Ge", "Ge", "Ge", "Ge", "Ge", "Ge", "Ge", "Ge", "Ge", "Ge", "Ge", "Ge", "Ge", "Ge", "Ge", "Ge"], "positions_A": [[7.988, 11.171, 1.113], [0.021, 1.458, 2.9], [2.021, 2.824, 2.913], [2.042, 4.251, 1.025], [0.165, 11.294, 4.748], [0.012, 1.447, 6.883], [2.124, 2.96, 6.884], [2.04, 4.246, 4.855], [0.017, 5.514, 1.089], [0.02, 7.019, 2.917], [2.037, 8.427, 2.925], [2.041, 9.894, 1.026], [7.983, 5.525, 4.765], [0.015, 7.052, 6.872], [2.136, 8.587, 6.867], [2.066, 9.888, 4.849], [3.99, 0.021, 1.029], [3.974, 1.467, 2.923], [5.966, 2.798, 2.935], [5.947, 4.245, 1.023], [3.87, 0.146, 4.883], [3.97, 1.457, 6.895], [5.855, 2.932, 6.861], [5.94, 4.244, 4.852], [3.975, 5.647, 1.005], [3.976, 7.024, 2.919], [5.97, 8.316, 2.835], [5.943, 9.877, 1.047], [3.991, 5.673, 4.874], [3.958, 7.034, 6.884], [5.848, 8.463, 7.006], [5.964, 9.898, 4.869], [7.988, 11.171, 8.955], [0.021, 1.458, 10.742], [2.021, 2.824, 10.755], [2.042, 4.251, 8.867], [0.165, 11.294, 12.59], [0.012, 1.447, 14.725], [2.124, 2.96, 14.726], [2.04, 4.246, 12.697], [0.017, 5.514, 8.931], [0.02, 7.019, 10.759], [2.037, 8.427, 10.767], [2.041, 9.894, 8.868], [7.983, 5.525, 12.607], [0.015, 7.052, 14.714], [2.136, 8.587, 14.709], [2.066, 9.888, 12.691], [3.99, 0.021, 8.871], [3.974, 1.467, 10.765], [5.966, 2.798, 10.777], [5.947, 4.245, 8.865], [3.87, 0.146, 12.725], [3.97, 1.457, 14.737], [5.855, 2.932, 14.703], [5.94, 4.244, 12.694], [3.975, 5.647, 8.847], [3.976, 7.024, 10.761], [5.97, 8.316, 10.677], [5.943, 9.877, 8.889], [3.991, 5.673, 12.716], [3.958, 7.034, 14.726], [5.848, 8.463, 14.848], [5.964, 9.898, 12.711], [7.99, 0.0, 16.683], [7.99, 1.412, 18.68], [1.998, 2.825, 18.68], [1.998, 4.238, 16.683], [7.99, 0.0, 20.678], [7.99, 1.412, 22.676], [1.998, 2.825, 22.676], [1.998, 4.238, 20.678], [7.99, 0.0, 24.673], [7.99, 1.412, 26.671], [1.998, 2.825, 26.671], [1.998, 4.238, 24.673], [7.99, 0.0, 28.668], [7.99, 1.412, 30.666], [1.998, 2.825, 30.666], [1.998, 4.238, 28.668], [7.99, 5.65, 16.683], [7.99, 7.062, 18.68], [1.998, 8.475, 18.68], [1.998, 9.888, 16.683], [7.99, 5.65, 20.678], [7.99, 7.062, 22.676], [1.998, 8.475, 22.676], [1.998, 9.888, 20.678], [7.99, 5.65, 24.673], [7.99, 7.062, 26.671], [1.998, 8.475, 26.671], [1.998, 9.888, 24.673], [7.99, 5.65, 28.668], [7.99, 7.062, 30.666], [1.998, 8.475, 30.666], [1.998, 9.888, 28.668], [3.995, 0.0, 16.683], [3.995, 1.412, 18.68], [5.993, 2.825, 18.68], [5.993, 4.238, 16.683], [3.995, 0.0, 20.678], [3.995, 1.412, 22.676], [5.993, 2.825, 22.676], [5.993, 4.238, 20.678], [3.995, 0.0, 24.673], [3.995, 1.412, 26.671], [5.993, 2.825, 26.671], [5.993, 4.238, 24.673], [3.995, 0.0, 28.668], [3.995, 1.412, 30.666], [5.993, 2.825, 30.666], [5.993, 4.238, 28.668], [3.995, 5.65, 16.683], [3.995, 7.062, 18.68], [5.993, 8.475, 18.68], [5.993, 9.888, 16.683], [3.995, 5.65, 20.678], [3.995, 7.062, 22.676], [5.993, 8.475, 22.676], [5.993, 9.888, 20.678], [3.995, 5.65, 24.673], [3.995, 7.062, 26.671], [5.993, 8.475, 26.671], [5.993, 9.888, 24.673], [3.995, 5.65, 28.668], [3.995, 7.062, 30.666], [5.993, 8.475, 30.666], [5.993, 9.888, 28.668]]}, "superlattice_after_relaxing": {"cell_A": [[7.99, 0.0, 0.0], [0.0, 11.3, 0.0], [0.0, 0.0, 31.665]], "symbols": ["Al", "P", "Al", "P", "Al", "Sb", "Al", "P", "Ga", "P", "Ga", "P", "Al", "Sb", "Al", "P", "Ga", "P", "Al", "P", "Al", "P", "Al", "P", "Al", "P", "Ga", "P", "Al", "P", "Ga", "Sb", "Al", "P", "Al", "P", "Al", "Sb", "Al", "P", "Ga", "P", "Ga", "P", "Al", "Sb", "Al", "P", "Ga", "P", "Al", "P", "Al", "P", "Al", "P", "Al", "P", "Ga", "P", "Al", "P", "Ga", "Sb", "Ge", "Ge", "Ge", "Ge", "Ge", "Ge", "Ge", "Ge", "Ge", "Ge", "Ge", "Ge", "Ge", "Ge", "Ge", "Ge", "Ge", "Ge", "Ge", "Ge", "Ge", "Ge", "Ge", "Ge", "Ge", "Ge", "Ge", "Ge", "Ge", "Ge", "Ge", "Ge", "Ge", "Ge", "Ge", "Ge", "Ge", "Ge", "Ge", "Ge", "Ge", "Ge", "Ge", "Ge", "Ge", "Ge", "Ge", "Ge", "Ge", "Ge", "Ge", "Ge", "Ge", "Ge", "Ge", "Ge", "Ge", "Ge", "Ge", "Ge", "Ge", "Ge", "Ge", "Ge"], "positions_A": [[7.991, 11.185, 1.026], [0.03, 1.383, 2.881], [2.013, 2.747, 2.883], [1.989, 4.184, 0.988], [0.171, 11.201, 4.711], [0.014, 1.363, 6.844], [2.126, 2.875, 6.84], [2.049, 4.168, 4.819], [0.011, 5.562, 0.959], [0.027, 6.93, 2.891], [2.023, 8.333, 2.911], [2.001, 9.821, 1.043], [7.987, 5.43, 4.728], [0.02, 6.97, 6.828], [2.141, 8.503, 6.826], [2.076, 9.809, 4.819], [3.997, -0.102, 1.02], [3.972, 1.385, 2.903], [5.981, 2.703, 2.927], [6.007, 4.174, 1.036], [3.869, 0.077, 4.86], [3.972, 1.377, 6.869], [5.856, 2.848, 6.822], [5.938, 4.165, 4.824], [3.991, 5.515, 1.011], [3.976, 6.93, 2.908], [5.986, 8.215, 2.778], [5.993, 9.804, 1.002], [3.995, 5.596, 4.862], [3.964, 6.957, 6.862], [5.854, 8.387, 6.946], [5.959, 9.822, 4.801], [7.99, 11.089, 8.917], [0.023, 1.368, 10.714], [2.022, 2.733, 10.689], [2.044, 4.171, 8.814], [0.167, 11.197, 12.564], [0.015, 1.424, 14.67], [2.139, 2.928, 14.646], [2.039, 4.167, 12.607], [0.018, 5.437, 8.892], [0.021, 6.939, 10.726], [2.037, 8.341, 10.696], [2.041, 9.813, 8.813], [7.985, 5.435, 12.571], [0.012, 6.996, 14.673], [2.15, 8.515, 14.615], [2.066, 9.799, 12.602], [3.993, -0.067, 8.83], [3.977, 1.381, 10.72], [5.969, 2.708, 10.708], [5.951, 4.163, 8.812], [3.871, 0.042, 12.666], [3.96, 1.408, 14.647], [5.833, 2.878, 14.604], [5.945, 4.163, 12.598], [3.981, 5.563, 8.815], [3.981, 6.946, 10.726], [5.973, 8.241, 10.631], [5.948, 9.795, 8.835], [3.994, 5.572, 12.665], [3.964, 6.963, 14.662], [5.834, 8.394, 14.837], [5.968, 9.806, 12.677], [7.987, -0.051, 16.811], [7.979, 1.499, 18.71], [2.002, 2.91, 18.717], [2.042, 4.278, 16.698], [7.985, 0.107, 20.723], [7.989, 1.509, 22.72], [1.995, 2.92, 22.721], [1.984, 4.324, 20.715], [7.988, 0.089, 24.709], [7.991, 1.504, 26.699], [1.999, 2.916, 26.727], [1.999, 4.327, 24.724], [7.989, 0.107, 28.696], [7.986, 1.411, 30.753], [1.992, 2.841, 30.703], [2.002, 4.324, 28.735], [7.992, 5.591, 16.848], [7.984, 7.167, 18.718], [2.004, 8.587, 18.698], [2.043, 9.926, 16.643], [7.989, 5.758, 20.72], [7.989, 7.154, 22.722], [1.995, 8.568, 22.717], [1.984, 9.98, 20.713], [7.99, 5.737, 24.711], [7.991, 7.146, 26.704], [1.997, 8.563, 26.733], [1.998, 9.976, 24.725], [7.993, 5.745, 28.703], [7.985, 7.096, 30.731], [2.005, 8.513, 30.72], [1.994, 9.983, 28.74], [3.98, 0.125, 16.699], [3.996, 1.518, 18.714], [5.978, 2.93, 18.695], [5.937, 4.277, 16.649], [3.993, 0.077, 20.699], [3.992, 1.503, 22.696], [5.99, 2.92, 22.716], [5.999, 4.328, 20.708], [3.994, 0.093, 24.702], [3.993, 1.501, 26.704], [5.991, 2.916, 26.732], [5.988, 4.327, 24.724], [3.996, 0.097, 28.706], [4.001, 1.422, 30.76], [6.0, 2.857, 30.722], [5.989, 4.329, 28.743], [3.979, 5.754, 16.734], [3.992, 7.184, 18.718], [5.977, 8.589, 18.753], [5.929, 9.926, 16.716], [3.99, 5.728, 20.691], [3.991, 7.148, 22.694], [5.99, 8.563, 22.734], [5.999, 9.982, 20.748], [3.992, 5.743, 24.7], [3.993, 7.146, 26.703], [5.991, 8.559, 26.723], [5.989, 9.976, 24.728], [3.993, 5.755, 28.713], [4.004, 7.083, 30.765], [5.988, 8.527, 30.677], [5.996, 9.986, 28.71]]}, "run_times": ["r²SCAN+rVV10 relaxation of a strained layer in VASP, 2 runs (4 to 32 atoms): 65 to 1,935 s each on 16 vCPUs (AMD EPYC, Intel Xeon).", "r²SCAN and HSE06 levels of a strained layer in VASP, 2 runs (4 to 32 atoms): 246 to 877 s each on 16 vCPUs (AMD EPYC, Intel Xeon).", "r²SCAN levels of a strained layer, without and with spin–orbit coupling, in VASP, 2 runs (4 to 32 atoms): 62 to 449 s each on 16 vCPUs (Intel Xeon).", "r²SCAN relaxation of the superlattice in VASP (128 atoms): 2,590 s on 60 vCPUs (AMD EPYC)."]}